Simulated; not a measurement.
{"formula": "LiNO3", "space_group": "R-3c", "property": "relaxed structure and ground state", "method": {"name": "PBEsol", "program": "VASP 6.6.1", "in_general": "The crystal is relaxed with density functional theory in VASP, a plane-wave PAW code, using PBEsol, a GGA functional, with spin. DFT starts from a learned potential's guess (PET-MAD or PET-OMat) where that lies near the starting structure, and from the starting structure too where the guess goes far. A few collinear magnetic orders are tried wherever a moment survives, and the relaxation keeps the starting symmetry unless such an order lowers it. All this is at 0 K, for perfectly ordered crystals, without zero-point energy, spin–orbit coupling, a Hubbard U or long-range dispersion forces. VASP gives the energies, forces and stresses, and our own optimiser moves the atoms and the cell, with the stress corrected for the finite cutoff."}, "values": {"volume_Å3_per_atom": 9.51, "density_g_per_cm3": 2.41, "formation_energy_eV_per_atom": -1.091, "band_gap_eV": 3.08, "least_direct_gap_eV": 3.45, "magnetic_order": "none"}, "structure": {"cell": {"a": 4.69, "c": 14.977}, "sites": [["Li", "6b", 0, 0, 0], ["N", "6a", 0, 0, 0.25], ["O", "18e", 0.2676, 0, 0.25]], "relaxed_in": "PBEsol", "starting_structure": "a calculated one from the Materials Project", "before_relaxation": {"space_group": "R-3c", "cell": {"a": 4.655, "c": 14.836}, "sites": [["Li", "6b", 0, 0, 0], ["N", "6a", 0, 0, 0.25], ["O", "18e", 0.2702, 0, 0.25]]}}, "notes_on_the_results": {"notes": ["Relaxed LiNO₃: space group R-3c, 10 atoms in the primitive cell, 9.51 Å³ per atom, 2.41 g/cm³", "Neighbours: Li has 6 O at 2.14 Å [LiO₆ octahedron]. N has 3 O at 1.25 Å. O has 1 N at 1.25 Å and 2 Li at 2.14 Å. The shortest Li–Li distance is 3.68 Å.", "Formation energy: −1.091 eV per atom, from bcc Li (space group Im-3m), N₂ molecules and O₂ molecules.", "Magnetism: no moments survive from a start with parallel spins.", "Band gap (PBEsol): 3.08 eV, indirect, from a point near k = (0.24, 0.38, 1) to a point near k = (0, 0, 0.69). The least direct gap is 3.45 eV, at the zone-boundary point k = (0, 0.5, 1). Here k is in the reciprocal axes of the conventional cell."]}, "run_times": {"this_calculation": ["VASP, PBEsol single point, 2 runs (10 atoms): 20 s (4×4×4 k-mesh, spin-polarised, light settings) and 24 s (200 k-points) on 16 vCPUs (AMD EPYC).", "The learned potential PET-OMat, finite-difference Hessian to precondition DFT's relaxation (10 atoms): 9 s on 4 vCPUs (AMD EPYC).", "VASP, PBEsol relaxation (10 atoms, 4×4×4 k-mesh, 3 steps): 31 s on 16 vCPUs (AMD EPYC).", "VASP, PBEsol single point with band energies (10 atoms, 108 k-points, bands at 172 k-points): 37 s on 16 vCPUs (AMD EPYC).", "Together these used 30 vCPU-minutes."]}}